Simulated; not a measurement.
{"series": "Scattering at the faces of Al3Ir (space group P6_3/mmc), flat and bare", "what_changes": "the face", "about": "These values are gathered from the members' own records, and the series may have further members that aren't given here. A pair of members is compared in the methods that have both. The methods disagree on it if two put it in opposite orders, each by more than any stated margin, and it's otherwise too close to tell if one is within that margin. Signs are counted likewise. A percentage is null where the mean size is within the margin. Agreement between methods doesn't show that they're right.", "quantities": [{"quantity": "drift_lost", "methods_and_checks": ["Plane-wave PAW DFT in the DFT code gave the probabilities with which the face reflects each Bloch state at the Fermi level of a half-infinite crystal into each other one. Boltzmann's equation then gave what that costs a current along the face, with the crystal's own band velocities and one mean free path for all states. Nothing is fitted. Each face is flat, and was relaxed in r²SCAN in its smallest repeat. All methods share those structures. Faces and their endings were chosen by their geometry, and not by their energies. drift_lost is 0 for a face that keeps every electron's velocity along it, and 1 for a diffuse one, and it passes 1 where electrons are turned back. One minus it is the specularity that gives a thick film the same resistivity under Fuchs' boundary condition on this crystal's own Fermi surface. That isn't the one that the free-electron formula would fit, nor the share that keeps its wavevector. The added resistivity times the thickness is for one such face on a film that is much thicker than the mean free path, and doesn't depend on that path. Both are means over the current's directions in the face, unless one is named. A point defect's cross-section is the rise in drift_lost over the flat bare face's, times the area for each defect. The atoms are frozen. Left out are roughness on scales beyond the cell, any conduction by surface states or by a covering layer itself, collisions while an electron lingers at the face, and a thin film's own quantised bands. This method missed its lab check. The main method differed from 14 measured rises in resistivity of thin single-crystal films, of 6 elemental metals, by a factor of 1.8 on average (all too low), with a guessed roughness or cover and the other face diffuse. In the one magnet it was over fourfold too low. It differed from 12 measured effects of covering or roughening a face by a factor of 2.0 on average, and on differences between one metal's covers did hardly better than predicting none. Nearly all of those measurements are from one laboratory. No compound has a firm check. Earlier calculations of scattering at faces missed too. For adsorbates in eight small cells, a cutoff of 570 eV, a thicker slab and a denser self-consistent mesh each moved drift_lost by at most 1.5%, four times the summed k-points by at most 3% (but one bare face's by 7%), and a deeper and finer relaxation by at most 6%. Cells 1.5 times as wide moved it by at most 3% for four rough faces and by +13% for an oxidised one, and raised four lone adsorbates' cross-sections by 0 to 23%. A smearing of 0.2 eV can itself change a face's reflections. Quantum wave packets, in tight-binding models fitted to DFT, were run on wide unrelaxed films 4 to 10 nm thick, with a lifetime of 15 fs. Their rise over the bulk's resistivity was the following multiple of this model's for the same finite film: 1.07 to 1.4 for rough Cu(111) and Cu(100), 1.4 to 1.6 for rough Rh(111), 1.6 to 2.4 for rough Mo(100), 0.8 to 0.9 for flat Cu(111), 1.2 to 1.3 for flat Rh(111), and 1.6 to 1.9 for flat Mo(100). On flat Cu(100) they gave a rise of 2 to 4%, where this model gives under 0.5%."], "members": [{"member": "Al3Ir(0001), ending in Al that lies 1.32 Å above the next layer, of Al and Ir", "r²SCAN": 0.002, "PBEsol": 0.003, "LAK": 0.003, "PBEsol+SOC": 0.007}, {"member": "Al3Ir(11-20)", "r²SCAN": 0.152, "PBEsol": 0.325, "LAK": 0.132, "PBEsol+SOC": 0.348}], "agreement": {"margin": 0.02, "all methods": {"on_each_member's_sign": {"agree": 1, "disagree": 0, "too_close_to_tell": 1}, "on_each_pair's_order": {"agree": 1, "disagree": 0}}, "PBEsol against r²SCAN": {"on_each_member's_sign": {"agree": 1, "disagree": 0, "too_close_to_tell": 1}, "on_each_pair's_order": {"agree": 1, "disagree": 0}, "mean_difference": 0.087, "mean_absolute_difference_as_percent_of_the_mean_size": 113.0, "mean_absolute_difference_in_changes_between_members_as_percent_of_their_mean_size": 114.7}, "LAK against r²SCAN": {"on_each_member's_sign": {"agree": 1, "disagree": 0, "too_close_to_tell": 1}, "on_each_pair's_order": {"agree": 1, "disagree": 0}, "mean_difference": -0.0095, "mean_absolute_difference_as_percent_of_the_mean_size": 13.6, "mean_absolute_difference_in_changes_between_members_as_percent_of_their_mean_size": 14.0}, "PBEsol+SOC against r²SCAN": {"on_each_member's_sign": {"agree": 1, "disagree": 0, "too_close_to_tell": 1}, "on_each_pair's_order": {"agree": 1, "disagree": 0}, "mean_difference": 0.1, "mean_absolute_difference_as_percent_of_the_mean_size": 130.5, "mean_absolute_difference_in_changes_between_members_as_percent_of_their_mean_size": 127.3}}}, {"quantity": "one face's added resistivity times the film's thickness, in µΩ cm nm", "methods_and_checks": ["Plane-wave PAW DFT in the DFT code gave the probabilities with which the face reflects each Bloch state at the Fermi level of a half-infinite crystal into each other one. Boltzmann's equation then gave what that costs a current along the face, with the crystal's own band velocities and one mean free path for all states. Nothing is fitted. Each face is flat, and was relaxed in r²SCAN in its smallest repeat. All methods share those structures. Faces and their endings were chosen by their geometry, and not by their energies. drift_lost is 0 for a face that keeps every electron's velocity along it, and 1 for a diffuse one, and it passes 1 where electrons are turned back. One minus it is the specularity that gives a thick film the same resistivity under Fuchs' boundary condition on this crystal's own Fermi surface. That isn't the one that the free-electron formula would fit, nor the share that keeps its wavevector. The added resistivity times the thickness is for one such face on a film that is much thicker than the mean free path, and doesn't depend on that path. Both are means over the current's directions in the face, unless one is named. A point defect's cross-section is the rise in drift_lost over the flat bare face's, times the area for each defect. The atoms are frozen. Left out are roughness on scales beyond the cell, any conduction by surface states or by a covering layer itself, collisions while an electron lingers at the face, and a thin film's own quantised bands. This method missed its lab check. The main method differed from 14 measured rises in resistivity of thin single-crystal films, of 6 elemental metals, by a factor of 1.8 on average (all too low), with a guessed roughness or cover and the other face diffuse. In the one magnet it was over fourfold too low. It differed from 12 measured effects of covering or roughening a face by a factor of 2.0 on average, and on differences between one metal's covers did hardly better than predicting none. Nearly all of those measurements are from one laboratory. No compound has a firm check. Earlier calculations of scattering at faces missed too. For adsorbates in eight small cells, a cutoff of 570 eV, a thicker slab and a denser self-consistent mesh each moved drift_lost by at most 1.5%, four times the summed k-points by at most 3% (but one bare face's by 7%), and a deeper and finer relaxation by at most 6%. Cells 1.5 times as wide moved it by at most 3% for four rough faces and by +13% for an oxidised one, and raised four lone adsorbates' cross-sections by 0 to 23%. A smearing of 0.2 eV can itself change a face's reflections. Quantum wave packets, in tight-binding models fitted to DFT, were run on wide unrelaxed films 4 to 10 nm thick, with a lifetime of 15 fs. Their rise over the bulk's resistivity was the following multiple of this model's for the same finite film: 1.07 to 1.4 for rough Cu(111) and Cu(100), 1.4 to 1.6 for rough Rh(111), 1.6 to 2.4 for rough Mo(100), 0.8 to 0.9 for flat Cu(111), 1.2 to 1.3 for flat Rh(111), and 1.6 to 1.9 for flat Mo(100). On flat Cu(100) they gave a rise of 2 to 4%, where this model gives under 0.5%."], "members": [{"member": "Al3Ir(0001), ending in Al that lies 1.32 Å above the next layer, of Al and Ir", "r²SCAN": 0.17, "PBEsol": 0.2, "LAK": 0.2, "PBEsol+SOC": 0.45}, {"member": "Al3Ir(11-20)", "r²SCAN": 7.2, "PBEsol": 13.29, "LAK": 6.22, "PBEsol+SOC": 14.71}], "agreement": {"margin": 0.3, "all methods": {"on_each_member's_sign": {"agree": 1, "disagree": 0, "too_close_to_tell": 1}, "on_each_pair's_order": {"agree": 1, "disagree": 0}}, "PBEsol against r²SCAN": {"on_each_member's_sign": {"agree": 1, "disagree": 0, "too_close_to_tell": 1}, "on_each_pair's_order": {"agree": 1, "disagree": 0}, "mean_difference": 3.06, "mean_absolute_difference_as_percent_of_the_mean_size": 83.0, "mean_absolute_difference_in_changes_between_members_as_percent_of_their_mean_size": 86.2}, "LAK against r²SCAN": {"on_each_member's_sign": {"agree": 1, "disagree": 0, "too_close_to_tell": 1}, "on_each_pair's_order": {"agree": 1, "disagree": 0}, "mean_difference": -0.475, "mean_absolute_difference_as_percent_of_the_mean_size": 13.7, "mean_absolute_difference_in_changes_between_members_as_percent_of_their_mean_size": 14.4}, "PBEsol+SOC against r²SCAN": {"on_each_member's_sign": {"agree": 1, "disagree": 0, "too_close_to_tell": 1}, "on_each_pair's_order": {"agree": 1, "disagree": 0}, "mean_difference": 3.9, "mean_absolute_difference_as_percent_of_the_mean_size": 105.7, "mean_absolute_difference_in_changes_between_members_as_percent_of_their_mean_size": 102.8}}}]}